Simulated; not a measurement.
{"formula": "TaVMo", "space_group": "P4/nmm", "property": "orbital make-up of the electronic states", "method": {"name": "r²SCAN, with Löwdin's projections of the states", "program": "our DFT code", "known_error": "In our tests on 61 crystals, our DFT code and VASP agreed within 0.05 eV on a centre and 1 point on a share nine times in ten, but another choice of orbitals often changes a share by 10 to 60% of itself, and typically moves a centre by 0.1 eV, or by 0.3 for an early metal's d and 0.7 for a metal's p."}, "notes": ["Our DFT code projects the states on free atoms' orbitals, made orthogonal by Löwdin's method, and our own script averages over energy, so counts and shares are approximate.", "A shell's centre is the mean energy of the middle 80% of its filled states, over all its element's atoms, and its marks are the means around their 10% and 90% points. Its count includes its share of the bonds, so a formally empty shell has one too.", "Energies are from the Fermi level, and states are counted down to −17 eV. A shell may have gaps between its marks, so its centre is a mean and needn't be a level. Weight in a distant band can pull a mark far out, and the centre too.", "Densities of states are of both spins, and are converged to about 5%, except beside narrow peaks and in dips. Those at the Fermi level are averaged over about 0.1 eV, so beside a steep edge they take in its tail.", "The rest of the states lies in shells that aren't named, such as most elements' outer s, or in no orbital, as between the atoms. Most metals' empty p shells aren't projected on, so their neighbours' counts and shares take in part of that weight.", "These states are calculated without spin–orbit coupling, which would split Ta 5d."], "structure": {"origin_choice": 2, "cell": {"a": 3.145, "c": 9.475}, "sites": [["Ta", "2c", 0.25, 0.25, 0.0957], ["V", "2c", 0.25, 0.25, 0.4182], ["Mo", "2c", 0.25, 0.25, 0.7333]], "relaxed_in": "r²SCAN", "starting_structure": "a calculated one from the Alexandria database"}, "values": {"filled_shells": {"Ta 5d": {"electrons_per_atom": 4.0, "centre_eV": -2.07, "lower_mark_eV": -4.1, "upper_mark_eV": -0.4}, "V 3d": {"electrons_per_atom": 3.9, "centre_eV": -1.38, "lower_mark_eV": -3.1, "upper_mark_eV": -0.3}, "Mo 4d": {"electrons_per_atom": 5.4, "centre_eV": -2.06, "lower_mark_eV": -3.8, "upper_mark_eV": -0.5}}, "states_at_the_fermi_level_per_eV_per_atom": 1.03, "mean_states_per_eV_per_atom_in_ranges_from_the_fermi_level": {"−1.5 to 0 eV": 1.41, "−0.3 to 0 eV": 1.23, "0 to 0.3 eV": 0.83, "0 to 1.5 eV": 0.59}, "shares_at_the_fermi_level_percent": {"V 3d": 40, "Mo 4d": 25, "Ta 5d": 21, "the rest": 14}, "states_at_the_fermi_level_per_eV_per_atom_of_its_element": {"Ta 5d": 0.65, "V 3d": 1.24, "Mo 4d": 0.78}}, "ground_state": {"method": "r²SCAN", "program": "our DFT code", "energy_above_hull_meV_per_atom": 99, "magnetic_order": "none"}, "notes_on_the_results": {"notes": ["Within 1.5 eV of the Fermi level the density of states, per eV and atom and averaged over about 0.1 eV, is highest (1.62) at −0.45 eV. Within 1.5 eV of the Fermi level it is lowest (0.38) at +0.60 eV."]}, "run_times": {"this_property": ["Our DFT code, r²SCAN single point with density of states (6 atoms, 484 k-points, 3,087-point k-mesh for the density of states): 24 s on 4 vCPUs (AMD EPYC)."]}}